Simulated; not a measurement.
{"formula": "AgTi6S12", "space_group": "C2/m", "property": "relaxed structure and formation energy", "method": {"name": "r²SCAN", "program": "dft", "known_error": "On compounds other than oxides and halides in our tests, it missed measured formation enthalpies by 0.06 eV per atom and volumes by 1.6% on average. Its competing phases and elements may have used any of our builds. Put on one zero, their energies agreed within 0.13 meV per atom in nine of ten, but about one magnetic run in fifty ended in another state."}, "notes": ["A learned potential took the relaxation's first steps, and DFT finished it. No distortion of lower symmetry was looked for, except any that an order of spins or orbitals brings, so the crystal may be unstable against one.", "The hull is built from a list of measured and predicted phases of these elements, in the same method. Most of those were relaxed by a learned potential and then loosely by DFT, which in a few left the potential's cell as it was.", "In our tests the cohesive energies of 22 transition metals missed by 0.4 eV per atom on average, and a compound carries its elements' errors in proportion.", "The states at the Fermi level are averaged over about 0.1 eV.", "A label such as Ti1 counts that element's sites, in the structure's order.", "The formation energy is relative to fcc Ag, ω-Ti (lower in r²SCAN than its usual form) and orthorhombic S₈.", "Our list of phases has no other structure of this formula, so none was compared."], "structure": {"cell": {"a": 13.887, "b": 10.288, "c": 5.945, "beta": 115}, "sites": [["Ag", "2a", 0, 0, 0], ["Ti", "4i", 0.2568, 0, 0.2535], ["Ti", "8j", 0.2485, 0.3335, 0.2533], ["S", "4i", 0.1392, 0, 0.4749], ["S", "4i", 0.3637, 0, 0.0255], ["S", "8j", 0.1363, 0.3321, 0.4716], ["S", "8j", 0.1395, 0.1676, 0.9717]], "relaxed_in": "r²SCAN", "before_relaxation": {"source": "a calculated one from the Materials Project", "space_group": "C2/m", "cell": {"a": 13.888, "b": 10.288, "c": 5.944, "beta": 115.16}, "sites": [["Ag", "2a", 0, 0, 0], ["Ti", "4i", 0.2563, 0, 0.2529], ["Ti", "8j", 0.2485, 0.3334, 0.2533], ["S", "4i", 0.1389, 0, 0.4748], ["S", "4i", 0.3638, 0, 0.0268], ["S", "8j", 0.1361, 0.3323, 0.4705], ["S", "8j", 0.1392, 0.1677, 0.9707]]}}, "values": {"formation_energy_eV_per_atom": -1.423, "energy_above_hull_meV_per_atom": 0, "cohesive_energy_eV_per_atom": 4.92, "band_gap_eV": 0.0, "states_at_fermi_level_per_eV_per_atom": 0.36, "unenhanced_sommerfeld_coefficient_mJ_per_K2_per_mol_of_atoms": 0.86, "density_g_per_cm3": 3.36, "volume_Å3_per_atom": 20.26, "magnetic_order": "none", "dimensions_of_bonding": 3, "is_polar": false, "nearest_neighbours_Å": {"Ti–S": 2.4, "Ag–S": 2.65}, "neighbours": {"Ag": "6 S (4 at 2.65 and 2 at 2.66 Å) and 2 Ti at 3.23 Å [AgS₆ octahedron, angles 81 to 99°]", "Ti1": "6 S at 2.40 to 2.49 Å and 1 Ag at 3.23 Å [TiS₆ octahedron]", "Ti2": "6 S at 2.41 to 2.44 Å [TiS₆ octahedron]", "S1 and S4": "3 Ti at 2.42 to 2.49 Å and 1 Ag at 2.65 to 2.66 Å", "S2 and S3": "3 Ti at 2.40 to 2.43 Å"}, "shortest_distances_of_other_pairs_Å": {"Ti–Ti": 3.38}, "lowest_mixture_of_other_formulas": [{"formula": "AgTi4S8", "space_group": "C2/m", "share_of_atoms": 0.684, "formation_energy_eV_per_atom": -1.387, "structure_is_by_analogy": true}, {"formula": "TiS2", "space_group": "P-3m1", "share_of_atoms": 0.316, "formation_energy_eV_per_atom": -1.498, "structure_is_from": "the Materials Project"}], "energy_above_that_mixture_meV_per_atom": -1}, "notes_on_the_results": {"notes": ["Through its 6 S, Ag shares faces with 2 Ti, and corners with 12 Ti. Through its 6 S, Ti1 shares a face with 1 Ag, and edges with 6 Ti. Through its 6 S, Ti2 shares edges with 6 Ti, and corners with 3 Ag.", "No lower state came from starting with parallel spins."]}, "run_times": {"relaxation_and_ground_state": ["r²SCAN single point (19 atoms, 30 k-points, spin-polarised): 23 s on 4 vCPUs (AMD EPYC).", "r²SCAN single point, 4 runs (19 atoms): from 9 s (96 k-points, light settings) to 36 s (594 k-points) on 16 vCPUs (AMD EPYC), summing to 75 s.", "r²SCAN relaxation (19 atoms, 120 k-points, 7 steps): 30 s on 16 vCPUs (AMD EPYC).", "r²SCAN single point with band energies (19 atoms, 147 k-points, bands at 198 k-points): 30 s on 16 vCPUs (AMD EPYC).", "Together these used 38 vCPU-minutes."]}}